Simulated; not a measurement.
{"formula": "LiTb2FeO6", "space_group": "R-3", "property": "magnetic ground state among collinear orders", "method": {"name": "r²SCAN+U (U = 2.5 eV on Fe)", "program": "our DFT code", "known_error": "On oxides and halides with a U in our tests, it told rightly whether a magnet has a net moment or is an antiferromagnet in 158 of 184, missed measured ordered moments by 0.3 μB on average, and gave an order to 10 of 11 that really have none. Its competing phases and elements may have used any of our builds. Put on one zero, their energies agreed within 0.13 meV per atom in nine of ten, but about one magnetic run in fifty ended in another state."}, "notes": ["The moments are spins alone, and a site's is that within a sphere whose radius is about 0.4 of its atom's shortest bond.", "Tb is calculated as trivalent, with its 4f electrons held in the core, so their moment and levels are left out. Its PAW file is pslibrary's, regenerated with an added f projector that was set by agreement with VASP.", "Tb's filled 4f level can really lie above the anions' bands, and narrow the gap greatly.", "In our tests on oxides, the gap in r²SCAN with a U missed measured ones by 0.5 eV on average, and was about as often too wide as too narrow."], "caution": "Some of these results are doubtful; see the notes after them.", "values": {"magnetic_order_without_4f_moments": "antiferromagnetic", "kind_of_order_is_decided_in_this_method": true, "net_moment_without_4f_moments_μB_per_formula_unit": 0.0, "site_moments_without_4f_moments_μB": {"Fe": [2.65, -2.65]}, "list_of_orders": [{"order": "the ground state's order (spins opposed in 2/3 of the Fe–Fe pairs at 5.18 Å)", "energy_meV_per_magnetic_atom": -7.7}, {"order": "spins opposed in all of the Fe–Fe pairs at 5.18 Å", "energy_meV_per_magnetic_atom": -7.1}, {"order": "spins opposed in 1/3 of the Fe–Fe pairs at 5.18 Å", "energy_meV_per_magnetic_atom": -5.4}, {"order": "parallel spins", "energy_meV_per_magnetic_atom": 0}]}, "structure": {"cell": {"a": 5.373, "c": 12.458}, "sites": [["Li", "3a", 0, 0, 0], ["Tb", "6c", 0, 0, 0.2516], ["Fe", "3b", 0, 0, 0.5], ["O", "18f", 0.0204, 0.4297, 0.2498]], "relaxed_in": "r²SCAN+U (U = 2.5 eV on Fe)", "starting_structure": "a guess, made by putting other elements into another crystal's structure, and relaxing or resizing it with learned potentials"}, "ground_state": {"method": "r²SCAN+U", "program": "our DFT code", "energy_above_hull_meV_per_atom": 41}, "notes_on_the_results": {"notes": ["By their coarse meshes of k-points, the list's energies can be several meV off.", "Spins are opposed in 2/3 of the Fe–Fe pairs at 5.18 Å and in 2/3 at 5.37 Å. The spins form alternating (012) layers, 3.7 Å apart.", "This is the lowest state found from nine collinear starts. The list's distances and energies, per Fe, are from rougher runs with fewer k-points, on the structure relaxed from parallel spins. With the full k-points, and relaxed only where that promised a gain, this state lies 7.5 meV per Fe below parallel spins. Relaxing this order promised next to no gain, so its structure is the one to which the parallel start relaxed. The list leaves out the state without moments, which lies at +2757."]}}